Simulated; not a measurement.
{"material": "amorphous Ti₆₁Ta₃₃Nb₆ oxide", "nominal_atomic_percent": {"Nb": 1.88, "O": 68.7, "Ta": 10.33, "Ti": 19.09}, "how_its_cells_were_made": "The learned potential PET-MAD-S 1.6 cooled 6 melts of about 99 atoms (starting temperature 3800 to 4500 K) at 83 to 98 K/ps, with its pressure corrected to DFT's, to 45% of their starting temperature, and then to 300 K in a few ps. VASP, in r²SCAN+rVV10 without spin, then relaxed each glass's atoms and volume at 0 K. Springs kept the hot anions from pairing. So fast a quench leaves more disorder than a real glass has, and the composition may really crystallise or unmix.", "cell": "Number 4 of 6. One cell's values scatter about the glass's.", "atoms_in_the_cell": {"Nb": 1, "O": 68, "Ta": 11, "Ti": 19}, "structure": {"method": "A learned potential's quench, last relaxed in r²SCAN+rVV10 by our DFT code.", "cubic_cell_side_angstrom": 10.672, "positions_angstrom": {"Nb": [[8.7, 5.51, 1.69]], "O": [[7.58, 3.19, 1.3], [0.06, 6.32, 5.84], [10.62, 7.82, 7.86], [8.27, 7.39, 6.08], [7.31, 2.67, 4.28], [1.56, 4.4, 6.64], [5.58, 2.18, 10.59], [7.75, 0.51, 0.27], [3.24, 8.58, 4.21], [2.68, 3.57, 4.37], [1.48, 0.37, 2.62], [1.55, 3.89, 10.53], [5.87, 8.17, 4.28], [6.41, 0.13, 4.75], [5.62, 0.13, 9.25], [2.19, 1.79, 6.2], [7.82, 3.0, 9.01], [5.09, 3.52, 3.16], [6.08, 8.29, 9.79], [9.36, 4.12, 2.75], [9.22, 1.36, 5.64], [4.2, 6.5, 9.79], [1.94, 8.49, 1.77], [6.14, 5.51, 4.71], [4.99, 3.04, 7.99], [6.54, 5.19, 9.91], [10.03, 2.26, 0.13], [7.17, 9.32, 7.34], [3.87, 6.07, 3.7], [9.09, 9.43, 4.52], [9.72, 9.51, 1.75], [0.54, 2.71, 4.0], [8.16, 6.83, 8.6], [5.78, 1.44, 2.22], [6.99, 1.2, 7.15], [4.86, 7.33, 1.68], [1.62, 0.88, 10.57], [6.61, 5.48, 1.91], [3.89, 0.67, 4.09], [9.04, 4.95, 10.66], [7.29, 4.85, 7.12], [1.24, 5.8, 3.76], [2.34, 7.09, 7.25], [4.61, 9.71, 6.48], [0.77, 0.24, 4.93], [3.89, 10.38, 0.94], [8.7, 6.66, 3.46], [9.47, 10.07, 7.07], [3.58, 8.79, 8.71], [4.35, 4.43, 0.73], [4.13, 5.08, 6.43], [8.93, 9.16, 9.71], [1.19, 9.05, 10.26], [2.29, 6.2, 1.35], [10.08, 4.85, 8.27], [7.74, 7.34, 0.81], [5.47, 7.2, 7.35], [9.35, 1.19, 2.88], [0.55, 8.32, 3.86], [6.56, 9.54, 1.58], [2.59, 2.29, 8.63], [10.23, 6.71, 1.37], [1.37, 6.56, 9.54], [3.04, 4.74, 8.61], [10.67, 1.91, 8.06], [1.38, 10.16, 7.57], [9.73, 4.1, 5.4], [4.82, 2.74, 5.52]], "Ta": [[8.22, 4.92, 8.88], [6.27, 2.03, 8.72], [2.13, 1.54, 4.37], [9.64, 7.52, 4.73], [2.31, 7.27, 3.22], [5.88, 6.7, 0.19], [5.68, 0.28, 0.74], [5.41, 9.15, 8.2], [0.92, 2.33, 9.69], [9.17, 2.78, 4.25], [1.68, 8.61, 8.47]], "Ti": [[8.25, 9.14, 0.74], [8.7, 1.78, 1.17], [3.2, 3.23, 7.31], [8.82, 8.44, 8.09], [4.37, 4.39, 4.7], [0.99, 7.29, 0.51], [10.36, 10.16, 3.37], [0.88, 4.43, 4.91], [2.93, 5.13, 10.55], [0.67, 5.89, 7.55], [0.13, 0.65, 6.75], [6.77, 6.29, 6.27], [4.72, 9.62, 4.73], [5.61, 6.72, 3.27], [2.09, 10.26, 1.07], [3.85, 6.25, 7.87], [7.86, 0.07, 6.09], [5.67, 1.83, 4.19], [5.76, 3.44, 1.44]]}}, "density": {"method": "The volume that VASP's r²SCAN+rVV10 gave after the learned potential's quench.", "known_error": "It was 4% from the measured density (root mean square) in 45 oxide glasses and dense films.", "g_per_cm3": 5.58}, "thermal_conductivity": {"method": "Calculated by the harmonic theory of Allen and Feldman, in r²SCAN+rVV10 without spin, by our plane-wave PAW DFT code. That relaxed the cell's atoms again at its volume, to 0.003 eV/Å, and found its force constants by perturbation theory, at 500 eV and Γ. They were interpolated to 4×4×4 wavevectors, with the long-ranged forces of the Born charges. A mode's diffusivity sums its couplings to the others by the heat flux, and we gave that sum's delta function a Gaussian's standard deviation of 1.2 meV, which is four spacings of the lower half of the modes. The modes have Bose–Einstein statistics, and the structure is frozen at every temperature. Anharmonicity, the long free paths of sound waves, any electrons' heat and a film's interfaces are left out.", "known_error": "It usually reads low, and it failed its check on films. For about 55 bulk oxide glasses at room temperature, it gave a median 0.8 of the measured value, and 0.65 to 1.1 for eight in ten. About a quarter of those were measured as diffusivities, which we multiplied by our own heat capacities. For 19 oxide and nitride films the median was 0.8 too, but that range was 0.5 to 1.6, and it predicted the changes between one laboratory's films no better than assuming none. In–Zn and In–Ga–Zn oxides read 0.45 to 0.75, and no oxide of Hf or Zr could be checked. Other temperatures are nearly unchecked, and the cold values can be much lower still, as Si₃N₄'s was at 100 K.", "cautions": ["Some of these results are doubtful; see the notes after them."], "at_300_k_w_per_m_k": 0.989, "along_x_y_and_z_at_300_k_w_per_m_k": [0.968, 1.01, 0.986], "by_temperature_w_per_m_k": {"100 K": 0.47, "150 K": 0.666, "200 K": 0.809, "250 K": 0.913, "300 K": 0.989, "400 K": 1.09, "500 K": 1.14, "600 K": 1.18}, "notes_on_the_results": {"cautions": ["In this cell, some interpolated modes away from Γ are imaginary, and are left out."]}}, "dielectric_response": {"method": "Perturbation theory in r²SCAN+rVV10 by our DFT code, on a shifted 2×2×2 mesh, with the ions' part from the harmonic modes at Γ. One soft mode can dominate that part in a cell.", "known_error": "These weren't themselves checked against measurements. In 356 oxide cells both constants were a median 2% above those of a method in VASP, whose static constant erred by about 25% against measured oxides. That one was 1.6 to 1.8 times too high for five of nine films with much La or Zr, and only 0.4 to 0.6 of the four highest measured constants, those of Nb₂O₅, SrTa₂O₆, LaLuO₃ and a bismuth borate.", "electronic_dielectric_constant": 5.2, "static_dielectric_constant": 40.6, "mean_born_charges_e": {"Nb": 7.01, "O": -2.71, "Ta": 6.82, "Ti": 5.38}}, "run_times": ["r²SCAN+rVV10 relaxation, perturbation theory with a field and Allen–Feldman sums in our DFT code (99 atoms): 559 s on 16 vCPUs (AMD EPYC)."]}